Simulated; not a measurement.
{"formula": "SrPtIn2", "space_group": "Cmcm", "property": "Raman spectrum", "method": {"name": "harmonic modes at Γ, from force constants by perturbation theory in r²SCAN", "program": "The DFT code, with our own scripts for the modes and their symmetries", "known_error": "In our tests on 8 metals, half of 23 measured Raman lines were met within 2.1%, but three were 13 to 15% off."}, "notes": ["The lines' areas aren't calculated.", "The k-points can move a metal's low modes far: in our tests a denser mesh raised one by half in one metal, and made a large imaginary one real in another.", "The values leave out spin–orbit coupling."], "caution": "Some of these results are doubtful; see the notes after them.", "values": {"lines_allowed_by_symmetry": 12, "strongest_line_cm-1": null, "strongest_line_percent_of_area": null, "strongest_line_efficiency_1e-9_per_cm_per_sr": null, "total_efficiency_1e-9_per_cm_per_sr": null, "lines": [{"frequency_cm-1": 66, "symmetry": "B1g", "kinetic_energy_and_motion": "Pt 79%, In 20%"}, {"frequency_cm-1": 67, "symmetry": "Ag", "kinetic_energy_and_motion": "Pt 71%, Sr 18%"}, {"frequency_cm-1": 83, "symmetry": "B3g", "kinetic_energy_and_motion": "Pt 55%, In 37%"}, {"frequency_cm-1": 88, "symmetry": "B3g", "kinetic_energy_and_motion": "In 71%, Sr 26%"}, {"frequency_cm-1": 97, "symmetry": "B1g", "kinetic_energy_and_motion": "Sr 94%"}, {"frequency_cm-1": 101, "symmetry": "Ag", "kinetic_energy_and_motion": "In 58%, Pt 22%, Sr 20%"}, {"frequency_cm-1": 124, "symmetry": "B2g", "kinetic_energy_and_motion": "In 100%"}, {"frequency_cm-1": 124, "symmetry": "B3g", "kinetic_energy_and_motion": "Sr 66%, In 30%"}, {"frequency_cm-1": 131, "symmetry": "B3g", "kinetic_energy_and_motion": "In 62%, Pt 37%"}, {"frequency_cm-1": 136, "symmetry": "Ag", "kinetic_energy_and_motion": "In 74%, Sr 26%"}, {"frequency_cm-1": 143, "symmetry": "B1g", "kinetic_energy_and_motion": "In 74%, Pt 21%"}, {"frequency_cm-1": 156, "symmetry": "Ag", "kinetic_energy_and_motion": "In 58%, Sr 36%"}], "optical_modes_by_where_symmetry_allows_them": {"Raman": "4Ag + 3B1g + B2g + 4B3g", "infrared": "3B1u + 3B2u + 2B3u", "neither Raman nor infrared": "Au"}}, "structure": {"cell": {"a": 4.492, "b": 11.007, "c": 7.953}, "sites": [["Sr", "4c", 0, 0.0606, 0.25], ["Pt", "4c", 0, 0.7796, 0.25], ["In", "8f", 0, 0.3469, 0.0542]], "relaxed_in": "r²SCAN", "starting_structure": "a calculated one from the Materials Project"}, "ground_state": {"method": "r²SCAN", "program": "dft", "energy_above_hull_meV_per_atom": 0, "magnetic_order": "none"}, "notes_on_the_results": {"notes": ["In r²SCAN the crystal has no gap, so any laser would be in resonance.", "A separate calculation of its harmonic spectrum, by frozen waves, found no imaginary mode at its own wavevectors."]}, "run_times": {"this_property": ["r²SCAN DFPT Γ-point phonons with their ground state (8 atoms, 480 k-points): 8.8 min on 16 vCPUs (AMD EPYC)."]}}